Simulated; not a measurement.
{"formula": "ScTiSbO6", "space_group": "P-31c", "property": "relaxed structure and formation energy", "method": {"name": "r²SCAN", "program": "dft", "known_error": "On oxides and halides in our tests, it missed measured formation enthalpies by 0.07 eV per atom and volumes by 1% on average. Its competing phases and elements may have used any of our builds. Put on one zero, their energies agreed within 0.13 meV per atom in nine of ten, but about one magnetic run in fifty ended in another state."}, "notes": ["A learned potential took the relaxation's first steps, and DFT finished it. No distortion of lower symmetry was looked for, except any that an order of spins or orbitals brings, so the crystal may be unstable against one.", "The values with spin–orbit coupling rest on a further run, with no atom moved. All the others leave it out.", "The hull is built from a list of measured and predicted phases of these elements, in the same method. Most of those were relaxed by a learned potential and then loosely by DFT, which in a few left the potential's cell as it was.", "In our tests the cohesive energies of 22 transition metals missed by 0.4 eV per atom on average, and a compound carries its elements' errors in proportion.", "Our list of phases has no other structure of this formula, so none was compared.", "In a wide-gap oxide of Ti, V, Nb, Ta, Mo or W, the gap in r²SCAN is typically 0 to 15% below the measured edge of absorption, by our tests."], "structure": {"cell": {"a": 5.103, "c": 9.12}, "sites": [["Sc", "2b", 0, 0, 0], ["Ti", "2c", "1/3", "2/3", 0.25], ["Sb", "2d", "2/3", "1/3", 0.25], ["O", "12i", 0.0025, 0.3497, 0.1334]], "relaxed_in": "r²SCAN", "before_relaxation": {"source": "a calculated one from the Alexandria database", "space_group": "P-31c", "cell": {"a": 5.154, "c": 9.218}, "sites": [["Sc", "2b", 0, 0, 0], ["Ti", "2c", "1/3", "2/3", 0.25], ["Sb", "2d", "2/3", "1/3", 0.25], ["O", "12i", 0.0037, 0.3498, 0.1332]]}}, "values": {"formation_energy_eV_per_atom": -2.755, "energy_above_hull_meV_per_atom": 58, "cohesive_energy_eV_per_atom": 5.9, "band_gap_eV": 3.19, "gap_is_direct": false, "least_direct_gap_eV": 3.33, "density_g_per_cm3": 5.02, "volume_Å3_per_atom": 11.42, "magnetic_order": "none", "formation_energy_with_spin_orbit_eV_per_atom": -2.75, "band_gap_with_spin_orbit_eV": 3.19, "least_direct_gap_with_spin_orbit_eV": 3.33, "dimensions_of_bonding": 3, "is_polar": false, "nearest_neighbours_Å": {"Ti–O": 1.97, "Sb–O": 1.98, "Sc–O": 2.15}, "neighbours": {"Sc": "6 O at 2.15 Å [ScO₆ octahedron]", "Ti": "6 O at 1.97 Å [TiO₆ octahedron, angles 84 to 94°]", "Sb": "6 O at 1.98 Å [SbO₆ octahedron, angles 83 to 94°]", "O": "1 Ti at 1.97 Å, 1 Sb at 1.98 Å and 1 Sc at 2.15 Å"}, "shortest_distances_of_other_pairs_Å": {"Ti–Sb": 2.95, "Sc–Ti": 3.73, "Sc–Sb": 3.73}, "lowest_mixture_of_other_formulas": [{"formula": "ScSbO4", "space_group": "P2_1/c", "share_of_atoms": 0.667, "formation_energy_eV_per_atom": -2.556, "structure_is_from": "OQMD"}, {"formula": "TiO2", "space_group": "I4_1/amd", "share_of_atoms": 0.333, "formation_energy_eV_per_atom": -3.326, "structure_is_from": "the Materials Project"}], "energy_above_that_mixture_meV_per_atom": 58}, "notes_on_the_results": {"notes": ["Through its 6 O, Sc shares corners with 6 Ti and 6 Sb. Through its 6 O, Ti shares edges with 3 Sb, and corners with 6 Sc. Through its 6 O, Sb shares edges with 3 Ti, and corners with 6 Sc.", "The formation energy is relative to hcp Sc (ferromagnetic in r²SCAN, unlike the real metal; the moments lower that metal by about 40 meV per Sc atom), ω-Ti (lower in r²SCAN than its usual form), rhombohedral Sb and O₂ molecules.", "The TiO₂ in the mixture lies 14 meV per atom below its usual form, which is in space group P4_2/mnm (COD 9001681).", "No moments survive from a start with parallel spins.", "The band gap is indirect, from a point near k = (0.17, 0, 0) to M. The least direct gap lies at Γ. Here k is in the reciprocal axes of the conventional cell."]}, "run_times": {"relaxation_and_ground_state": ["The learned potential PET-MAD, first guess at the structure, which DFT may not use (18 atoms): 13 s on 4 vCPUs (AMD EPYC).", "r²SCAN single point, 3 runs (18 atoms): from 5 s (48 k-points) to 15 s (256 k-points) on 4 vCPUs (AMD EPYC), summing to 27 s.", "r²SCAN relaxation (18 atoms, 48 k-points, 5 steps): 13 s on 4 vCPUs (AMD EPYC).", "r²SCAN single point with band energies, 2 runs (18 atoms, 48 k-points): 9 s (bands at 21 k-points) and 18 s (bands at 51 k-points) on 4 vCPUs (AMD EPYC).", "r²SCAN+SOC single point with band energies (18 atoms, 48 k-points, bands at 10 k-points): 9 s on 16 vCPUs (AMD EPYC).", "Together these used 7.7 vCPU-minutes."]}}